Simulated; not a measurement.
{"formula": "Na3Pa2NpN6", "space_group": "C2/m", "property": "Mössbauer parameters", "of": {"nucleus": "237Np"}, "method": {"name": "r²SCAN", "program": "dft", "known_error": "In our tests its isomer shifts missed 6 measured ones by 6 mm/s on average, of a range of 92."}, "notes": ["The parameters are for atoms at rest. They are calculated with harder PAW data than usual. Velocities are for the γ ray of 59.54 keV. The coupling is eQVzz, for the ground level's tabulated quadrupole moment Q of +3886 mb (Stone, IAEA, INDC(NDS)-0833, 2021).", "The isomer shift is against NpAl₂, from the density at the nucleus by a straight line that is fitted to the measured shifts of 6 sites. So few sites, of which only one is in a metal, make the known error itself unsure. The one of Np(VI) was missed by 16 mm/s when it was left out of the fit. We haven't compared this nucleus's calculated couplings with measured ones.", "Spin–orbit coupling is left out, which can move the gradients at and beside Pa and Np. In our tests it moved some heavy elements' by next to nothing, and Bi's in Bi₂Se₃ by over half.", "The gradients are those of the magnetic state, whose order, uneven filling of the orbitals or slight distortion can give a site a gradient or an asymmetry that the structure's symmetry forbids.", "The remaining notes are on the crystal's structure and ground state.", "A partly filled 5f shell has several states in r²SCAN, and a calculation can end in one that is up to 0.1 eV per atom above the lowest, with another gap and another ranking of the magnetic orders.", "The ground state's moments on neptunium are the spins alone, without the orbital moments that spin–orbit coupling brings. The real moments on neptunium, and their order, may be quite different, or they may vanish.", "r²SCAN can choose the wrong magnetic order, or give one to a crystal that really has none."], "caution": "The crystal's structure or ground state is in some doubt; see the notes after the results.", "structure": {"cell": {"a": 6.176, "b": 10.619, "c": 5.988, "beta": 110.38}, "sites": [["Na", "2a", 0, 0, 0], ["Na", "4g", 0, 0.3396, 0], ["Pa", "4h", 0, 0.1655, 0.5], ["Np", "2d", 0, 0.5, 0.5], ["N", "4i", 0.2241, 0, 0.6875], ["N", "8j", 0.223, 0.3374, 0.6808]], "relaxed_in": "r²SCAN", "starting_structure": "a calculated one from the Alexandria database"}, "values": {"sites": {"Np": {"isomer_shift_mm_per_s": -27, "quadrupole_coupling_mm_per_s": null}}}, "ground_state": {"method": "r²SCAN", "program": "dft", "energy_above_hull_meV_per_atom": null, "magnetic_order": "antiferromagnetic", "kind_of_order_is_decided_in_this_method": false}, "notes_on_the_results": {"notes": ["At Np the calculation gives a quadrupole coupling eQVzz of +152.02 mm/s, from Vzz = +77.7 at 62° to its shortest bond (to N) and η = 0.34, with Vzz in 10²¹ V/m².", "No quadrupole coupling is given as a value, since the f shell may be partly filled, and this calculation can't be relied on for which of its orbitals are filled.", "No hyperfine field is given, since at Np it usually comes mostly from the 5f electrons' orbital moment, which needs spin–orbit coupling.", "The remaining notes are on the crystal's structure and ground state.", "The magnetic order is undecided, since the lowest states are too close to rank with confidence.", "The gap depends on the order: in r²SCAN and on the same k-points, another state, with a net moment of 2.0 μB per formula unit, has a gap that is 0.13 eV narrower.", "r²SCAN puts the filled 5f levels of neptunium too high and the empty ones too low, so the real gap may be much wider than r²SCAN's. Spin–orbit coupling, which is left out, splits the 5f bands of protactinium and neptunium, and may change the band gap markedly.", "The f electrons can settle in several states here, and a plain start needn't reach the lowest. So after a first relaxation and search of the magnetic orders, the DFT code searched for it, on coarse settings and with no symmetry imposed. The r²SCAN structure and order were then found again, starting from that search's orbitals. A lower state may still exist, as in a larger cell. The crystal isn't compared with competing phases, since their orbitals weren't searched in that way. The ground state wasn't run with spin–orbit coupling."]}, "run_times": {"this_property": ["r²SCAN single point with electric field gradients (24 atoms, 108 k-points, spin-polarised, 800 eV cutoff): 16 min on 16 vCPUs (Intel Xeon)."]}}